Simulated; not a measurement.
{"formula": "Zr2PdZn2", "space_group": "P4/mbm", "property": "electric field gradients and quadrupole couplings", "method": {"name": "r²SCAN", "program": "our DFT code", "known_error": "In our tests on 74 crystals, 83 quadrupole couplings of various elements lay typically 10% from the measured ones, and within 25% four times in five, though small ones can be far off."}, "notes": ["The gradients are for atoms at rest. Vzz is the tensor's principal value of largest size. A coupling is the size of eQVzz/h, for the isotope's tabulated quadrupole moment Q (Stone, IAEA, INDC(NDS)-0833, 2021).", "The gradient at Pd is what is left of large parts that cancel. In our repeats of gradients over 0.3 × 10²¹ V/m² that passed our other checks, our DFT code's and VASP's sizes differed by over a quarter at 3 of 36 sites of Pd and 12 of 55 of Pt."], "caution": "Some of these results are doubtful; see the notes after them.", "values": {"sites": {"Zr": {"Vzz_1e21_V_per_m2": -8.73, "asymmetry": 0.67, "isotope": "91Zr", "quadrupole_coupling_size_MHz": 37.1, "highest_NQR_line_MHz": 10.4}, "Pd": {"Vzz_1e21_V_per_m2": 10.5, "asymmetry": 0.0, "isotope": "105Pd", "quadrupole_coupling_size_MHz": 167, "highest_NQR_line_MHz": 50.2}, "Zn": {"Vzz_1e21_V_per_m2": -0.86, "asymmetry": 0.56, "Vzz_axis": "along c", "isotope": "67Zn", "quadrupole_coupling_size_MHz": 2.55, "highest_NQR_line_MHz": 0.725}}}, "structure": {"cell": {"a": 6.733, "c": 3.903}, "sites": [["Zr", "4g", 0.1712, 0.6712, 0], ["Pd", "2b", 0, 0, 0.5], ["Zn", "4h", 0.37, 0.87, 0.5]], "relaxed_in": "r²SCAN", "starting_structure": "a calculated one from the Alexandria database"}, "ground_state": {"method": "r²SCAN", "program": "our DFT code", "energy_above_hull_meV_per_atom": 66, "magnetic_order": "none"}, "notes_on_the_results": {"notes": ["At Zr and Pd, a coarser mesh of k-points may change the gradient by up to a quarter, or by 0.04 × 10²¹ V/m² where it is small."]}, "run_times": {"this_property": ["Our DFT code, r²SCAN single point with electric field gradients (10 atoms, 2,160 k-points): 17 s on 16 vCPUs (AMD EPYC).", "Our DFT code, r²SCAN single point with electric field gradients (10 atoms, 1,024 k-points): 34 s on 4 vCPUs (AMD EPYC).", "Together these used 6.8 vCPU-minutes."]}}